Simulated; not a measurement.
{"material": "amorphous SiO₂/largely crystalline HfO₂ with an oxide layer of 50% Li and 50% Lu", "family": "dipole layers between amorphous silica and largely crystalline hafnia", "design": {"dopant": "Li", "codopant": "Lu", "share": 50}, "added_cations_1e14_per_cm2": {"Li": 3.63, "Lu": 3.63}, "method": "Learned potentials made this structure. NEP89 quenched the two films, and PET-MAD relaxed them, and then, with every mass set to 25 u, melted the middle of the stack at 5000 K, held it at 3200 K for 4.5 ps, cooled it to 1400 K in 9 ps and then to 100 K, and relaxed it. r²SCAN at 500 eV (PAW, Γ point, dipole correction) then relaxed it for up to 12 steps, towards 0.12 eV/Å. Atoms tagged 0 stayed where the potentials put them, and those tagged 2 moved as one body. The undoped stacks' and crystalline oxides' values were calculated beforehand in the DFT code, with the same PAW files. A threshold shift is the vacuum step of a blank, which is the same stack with a layer of HfO₂, less this stack's.", "check_against_measurements": "This method missed its check: for six elements, differences between mean shifts were 0.32 V off, where 0.25 was allowed and predicting no change gives 0.44. That supports a large change's direction, and not its size. The other quantities are unchecked. No measured shift was compared for Li. No measured shift was compared for Lu.", "limits": "There is no silicon channel, gate metal or fixed charge, and the layer was put at the interface by hand. The potentials have no explicit long-range electrostatics. PET-MAD's energies favour large dipoles more than r²SCAN's do, so it probably exaggerates differences between layers. The slab's free faces can set its gap. The melt's height is fixed by an assumed volume for each oxide, which the added thickness mostly repeats.", "note": "This is one small glass. Its step scatters from glass to glass by 0.6 to 1.2 V, depending on the layer, so only the mean of many is a prediction. A state's shares are as the DFT code divides it among the atoms, and another division would give other shares.", "zero_of_the_shifts": "The blank only adds HfO₂ to HfO₂, which should shift nothing, yet its vacuum step lies 0.26 ± 0.05 V from that of the stack with no layer, for an unknown cause. So the zero of these shifts is unsure by about that much, and those from the blank were mostly more negative than the measured ones.", "threshold_shift_of_all_cells_V": {"mean": -0.632, "standard_error": 0.084, "cells": 128, "mean_from_the_stack_with_no_layer": -0.367}, "r2SCAN": {"vacuum_step_hafnia_less_silica_eV": 0.73, "slab_gap_eV": 3.625, "highest_filled_state_shares": {"O": 0.94, "Si": 0.0, "Hf": 0.05, "Lu": 0.01, "Li": 0.01}, "lowest_empty_state_shares": {"O": 0.72, "Si": 0.22, "Hf": 0.01, "Lu": 0.0, "Li": 0.06}, "threshold_shift_V": -2.588, "largest_force_left_eV_per_angstrom": 0.117, "dopants": {"Li": {"effective_coordination_number": 3.96, "oxygen_bond_angstrom": 2.089, "share_of_its_oxygens_on_Si": 0.71, "share_of_its_oxygens_on_Hf": 0.35}, "Lu": {"effective_coordination_number": 5.09, "oxygen_bond_angstrom": 2.213, "share_of_its_oxygens_on_Si": 0.39, "share_of_its_oxygens_on_Hf": 0.67}}, "Si_O_Si_bridges": 44, "oxygens_on_one_Si": 8, "O_O_bonds": 0}, "structure_from_the_learned_potentials": {"cell_angstrom": [10.5, 10.5, 29.0], "elements": "O O Si O Si O O O O O Si Si O O O O O O O Si O O Si O O O O O Si O O O O Si O Si O Si O O Si O O O Si O O O Si O Si Si Si Si Si O O O O O O O O O Si Si Si Si O Si O Si Hf O O O Hf Hf O O O O O O Hf Hf O O O O O O O O O O O O O O O Hf Hf O O Hf Hf O O Hf Hf O O O Hf O O Hf Hf Hf O Hf O O O O O Hf O O Hf Hf O Hf O O O O Hf Hf O O Hf Hf O Lu O Lu Li Li O Lu O Lu O O O Li O Li", "tags": "0001001101111000001110110011010100000101011001001011111111001111100000001122122121212221211112212222221121111222212211221121211222112111121211121111111111111111", "positions_angstrom": [[3.497, 2.172, 6.593], [4.709, 10.22, 8.92], [0.591, 2.062, 8.955], [7.399, 2.536, 9.678], [2.102, 1.363, 6.603], [1.678, 7.81, 5.495], [0.851, 2.357, 10.516], [3.38, 4.068, 12.465], [9.574, 1.588, 8.611], [8.775, 0.589, 10.821], [6.792, 3.974, 10.065], [8.787, 5.672, 11.862], [5.481, 3.879, 10.99], [1.025, 2.388, 5.938], [9.637, 4.157, 6.686], [4.038, 8.484, 6.147], [7.383, 0.137, 8.562], [5.687, 0.768, 6.753], [4.648, 8.466, 11.026], [4.59, 4.955, 11.859], [9.879, 6.286, 10.791], [10.448, 8.305, 9.228], [4.55, 1.008, 9.917], [7.895, 4.726, 10.942], [1.365, 6.654, 7.876], [8.922, 6.267, 8.307], [8.034, 8.057, 10.275], [2.284, 7.744, 10.141], [2.509, 8.99, 6.253], [0.839, 0.065, 11.631], [2.26, 10.498, 5.728], [3.112, 1.198, 10.633], [4.19, 7.248, 8.524], [8.236, 1.189, 9.43], [9.948, 6.637, 5.96], [6.011, 10.142, 7.894], [7.526, 5.428, 6.266], [3.88, 7.393, 10.135], [5.747, 3.474, 6.668], [1.376, 0.841, 15.905], [4.978, 2.168, 7.208], [7.974, 6.888, 12.569], [9.409, 4.801, 13.043], [4.911, 2.234, 8.851], [9.001, 5.64, 6.815], [6.615, 9.133, 12.484], [5.216, 6.1, 6.628], [1.629, 1.094, 8.152], [9.145, 4.925, 14.729], [0.963, 3.523, 8.315], [5.137, 9.716, 12.021], [9.276, 7.235, 9.586], [2.821, 3.211, 13.73], [1.762, 1.386, 11.496], [7.925, 8.374, 11.913], [3.86, 5.854, 10.655], [5.348, 5.866, 12.88], [7.624, 5.214, 15.226], [6.573, 4.87, 8.721], [2.074, 9.091, 7.806], [10.002, 6.103, 15.371], [5.546, 0.558, 11.108], [9.633, 1.194, 13.273], [1.815, 2.154, 12.926], [9.74, 0.158, 12.069], [6.244, 4.941, 7.114], [4.938, 7.596, 7.156], [1.471, 7.997, 8.801], [6.199, 8.6, 7.428], [1.042, 6.544, 6.277], [1.518, 5.007, 5.993], [0.704, 3.779, 6.713], [10.125, 8.9, 19.448], [4.629, 5.039, 19.814], [6.44, 6.366, 21.69], [9.94, 3.842, 21.5], [6.235, 3.684, 19.365], [8.19, 5.25, 21.982], [8.186, 9.129, 23.436], [8.275, 10.201, 19.855], [6.44, 3.841, 21.498], [10.158, 5.254, 17.83], [2.94, 6.365, 21.691], [4.573, 2.451, 19.753], [4.69, 5.251, 21.982], [1.188, 0.003, 21.968], [8.193, 6.69, 23.502], [3.919, 2.386, 14.6], [9.939, 1.122, 21.682], [6.441, 6.851, 17.924], [8.568, 7.715, 18.961], [5.453, 4.047, 17.56], [3.215, 2.261, 17.616], [4.687, 9.13, 23.439], [4.69, 6.69, 23.505], [1.252, 4.92, 19.924], [6.437, 9.093, 21.486], [4.688, 3.876, 23.451], [9.94, 6.368, 21.68], [4.688, 1.434, 23.496], [9.94, 9.096, 21.484], [6.441, 7.84, 23.072], [4.523, 6.218, 18.018], [8.118, 4.508, 19.682], [2.94, 9.091, 21.485], [6.548, 9.63, 15.922], [10.061, 3.906, 19.203], [4.752, 7.669, 19.623], [6.528, 9.754, 17.926], [1.189, 5.25, 21.98], [9.94, 7.838, 23.067], [1.19, 3.877, 23.452], [1.189, 1.434, 23.498], [1.207, 2.487, 19.241], [2.94, 7.839, 23.073], [2.939, 1.117, 21.68], [7.577, 7.978, 15.658], [4.803, 0.978, 18.316], [9.94, 2.584, 23.08], [6.439, 2.583, 23.078], [2.811, 4.801, 17.723], [1.374, 0.892, 17.976], [8.188, 3.876, 23.454], [1.294, 10.308, 19.812], [2.938, 3.841, 21.497], [4.538, 5.693, 15.906], [4.971, 8.72, 15.19], [4.688, 0.001, 21.966], [1.185, 6.689, 23.502], [6.439, 1.118, 21.684], [8.322, 0.75, 18.094], [2.882, 3.604, 19.385], [8.189, 1.434, 23.5], [2.995, 8.764, 19.306], [9.607, 2.258, 17.874], [6.748, 1.876, 18.591], [10.147, 10.134, 17.82], [1.188, 9.129, 23.438], [3.872, 3.802, 16.266], [8.189, 0.004, 21.967], [4.661, 10.211, 19.85], [9.752, 3.449, 15.046], [6.619, 8.393, 19.388], [2.939, 2.583, 23.076], [4.093, 10.16, 13.116], [8.5, 6.511, 17.028], [3.054, 10.224, 17.809], [3.544, 0.097, 15.177], [1.899, 5.068, 9.434], [1.403, 6.2, 18.473], [8.113, 0.514, 16.07], [9.903, 1.431, 15.383], [2.189, 4.114, 14.904], [5.97, 6.672, 14.741], [1.178, 7.757, 19.472], [5.177, 0.729, 16.285], [3.061, 7.48, 17.761], [10.18, 3.049, 13.139], [9.245, 9.158, 12.413], [0.856, 5.014, 16.093]]}, "structure_after_r2SCAN": {"cell_angstrom": [10.5, 10.5, 29.0], "elements": "O O Si O Si O O O O O Si Si O O O O O O O Si O O Si O O O O O Si O O O O Si O Si O Si O O Si O O O Si O O O Si O Si Si Si Si Si O O O O O O O O O Si Si Si Si O Si O Si Hf O O O Hf Hf O O O O O O Hf Hf O O O O O O O O O O O O O O O Hf Hf O O Hf Hf O O Hf Hf O O O Hf O O Hf Hf Hf O Hf O O O O O Hf O O Hf Hf O Hf O O O O Hf Hf O O Hf Hf O Lu O Lu Li Li O Lu O Lu O O O Li O Li", "tags": "0001001101111000001110110011010100000101011001001011111111001111100000001122122121212221211112212222221121111222212211221121211222112111121211121111111111111111", "positions_angstrom": [[3.497, 2.172, 6.593], [4.709, 10.22, 8.92], [0.591, 2.062, 8.955], [7.393, 2.519, 9.658], [2.102, 1.363, 6.603], [1.678, 7.81, 5.495], [0.898, 2.34, 10.525], [3.472, 3.925, 12.503], [9.574, 1.588, 8.611], [8.786, 0.529, 10.796], [6.814, 3.964, 10.049], [8.965, 5.522, 11.795], [5.494, 3.842, 10.938], [1.025, 2.388, 5.938], [9.637, 4.157, 6.686], [4.038, 8.484, 6.147], [7.383, 0.137, 8.562], [5.687, 0.768, 6.753], [4.823, 8.336, 10.912], [4.614, 4.878, 11.859], [10.03, 6.154, 10.684], [10.448, 8.305, 9.228], [4.613, 0.992, 9.926], [7.964, 4.675, 10.896], [1.365, 6.654, 7.876], [8.922, 6.267, 8.307], [8.06, 7.889, 10.267], [2.308, 7.756, 10.139], [2.509, 8.99, 6.253], [0.893, -0.046, 11.385], [2.26, 10.498, 5.728], [3.171, 1.16, 10.598], [4.19, 7.248, 8.524], [8.236, 1.189, 9.43], [9.948, 6.637, 5.96], [6.011, 10.142, 7.894], [7.526, 5.428, 6.266], [3.887, 7.316, 10.13], [5.747, 3.474, 6.668], [1.895, 0.323, 15.772], [4.978, 2.168, 7.208], [8.183, 6.725, 12.562], [9.727, 4.581, 12.826], [4.911, 2.234, 8.851], [9.001, 5.64, 6.815], [6.774, 9.029, 12.418], [5.216, 6.1, 6.628], [1.629, 1.094, 8.152], [9.568, 4.605, 14.53], [0.963, 3.523, 8.315], [5.276, 9.556, 11.94], [9.339, 7.176, 9.57], [3.096, 2.868, 13.705], [1.815, 1.279, 11.432], [8.047, 8.206, 11.89], [3.781, 5.799, 10.722], [5.486, 5.775, 12.796], [8.048, 4.815, 15.016], [6.573, 4.87, 8.721], [2.074, 9.091, 7.806], [10.45, 5.752, 15.187], [5.607, 0.474, 11.1], [9.829, 0.962, 13.206], [1.951, 1.942, 12.898], [9.83, 0.011, 11.949], [6.244, 4.941, 7.114], [4.938, 7.596, 7.156], [1.471, 7.997, 8.801], [6.199, 8.6, 7.428], [1.042, 6.544, 6.277], [1.518, 5.007, 5.993], [0.704, 3.779, 6.713], [10.726, 8.193, 19.291], [5.275, 4.304, 19.675], [7.088, 5.584, 21.526], [10.588, 3.061, 21.337], [6.879, 2.99, 19.213], [8.837, 4.468, 21.819], [8.833, 8.347, 23.272], [8.871, 9.529, 19.68], [7.087, 3.059, 21.335], [10.703, 4.631, 17.633], [3.587, 5.583, 21.528], [5.21, 1.722, 19.583], [5.336, 4.469, 21.818], [1.836, -0.779, 21.804], [8.84, 5.908, 23.339], [4.299, 1.968, 14.324], [10.586, 0.34, 21.518], [6.973, 6.309, 17.67], [9.107, 7.111, 18.784], [6.078, 3.39, 17.409], [3.807, 1.596, 17.465], [5.334, 8.348, 23.276], [5.337, 5.908, 23.342], [1.866, 4.209, 19.742], [7.084, 8.312, 21.323], [5.335, 3.094, 23.288], [10.587, 5.586, 21.517], [5.335, 0.653, 23.333], [10.587, 8.314, 21.321], [7.088, 7.058, 22.909], [5.125, 5.534, 17.916], [8.755, 3.817, 19.541], [3.587, 8.309, 21.322], [7.118, 9.234, 15.652], [10.676, 3.261, 19.003], [5.334, 6.942, 19.499], [7.13, 9.204, 17.658], [1.836, 4.469, 21.817], [10.587, 7.056, 22.904], [1.838, 3.095, 23.289], [1.836, 0.652, 23.335], [1.79, 1.788, 19.09], [3.587, 7.058, 22.91], [3.586, 0.335, 21.517], [8.059, 7.541, 15.488], [5.454, 0.325, 18.146], [10.587, 1.802, 22.917], [7.086, 1.801, 22.915], [3.464, 4.138, 17.644], [1.961, 0.222, 17.844], [8.835, 3.094, 23.291], [1.942, 9.577, 19.64], [3.585, 3.059, 21.334], [5.077, 5.049, 15.774], [5.454, 8.332, 15.032], [5.335, -0.781, 21.803], [1.832, 5.907, 23.339], [7.086, 0.336, 21.521], [8.949, 0.068, 17.915], [3.498, 2.887, 19.243], [8.836, 0.652, 23.337], [3.59, 8.07, 19.122], [10.231, 1.62, 17.611], [7.41, 1.22, 18.435], [10.754, 9.472, 17.693], [1.835, 8.347, 23.275], [4.469, 3.153, 16.151], [8.836, -0.778, 21.804], [5.414, 9.435, 19.625], [10.211, 3.15, 14.806], [7.115, 7.84, 19.197], [3.586, 1.801, 22.913], [4.2, 9.84, 13.04], [9.008, 6.036, 16.879], [3.682, 9.581, 17.622], [3.992, -0.373, 15.153], [1.569, 5.102, 10.133], [2.025, 5.491, 18.286], [8.757, -0.011, 15.875], [10.461, 1.141, 15.321], [2.588, 3.594, 15.029], [6.346, 6.279, 14.692], [1.774, 7.05, 19.263], [5.759, 0.339, 16.074], [3.686, 6.82, 17.585], [10.362, 2.747, 12.967], [9.4, 8.986, 12.271], [1.219, 4.523, 15.936]]}, "run_times": ["melt and quench of 2 cells with the learned potential PET-MAD, 64 runs (160 atoms): 1,886 to 5,383 s each on 4 vCPUs (AMD EPYC, Intel Xeon).", "r²SCAN relaxation, 128 runs (160 atoms): 102 to 1,441 s each on 16 vCPUs (AMD EPYC, Intel Xeon).", "HSE06 single point, 4 runs (160 atoms): 375 to 519 s each on 16 vCPUs (AMD EPYC)."]}